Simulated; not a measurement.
{"formula": "NaHg2TcO4", "space_group": "I-4m2", "property": "Bader charges", "method": {"name": "r²SCAN+rVV10, with Bader's analysis of the density", "program": "our DFT code", "known_error": "In our tests on over 100 crystals, our DFT code's and VASP's mean charges of an element differed by 0.01 e in the median, and by about 0.3 e at most, in perchlorates, where our DFT code's match a calculation with all the electrons."}, "notes": ["A Bader charge is not an oxidation state: in a salt it's usually smaller, and in an alloy it also counts how the atoms share the space.", "Our own script averages the atoms' charges, and gives any maximum of the density on a bond between two like atoms of a non-metal or metalloid to those atoms.", "The values leave out spin–orbit coupling.", "The remaining notes are on the crystal's structure and ground state.", "The gap in r²SCAN+rVV10 is typically 20 to 30% too narrow, by our tests."], "structure": {"cell": {"a": 6.585, "c": 8.332}, "sites": [["Na", "2a", 0, 0, 0], ["Hg", "2b", 0, 0, 0.5], ["Hg", "2c", 0, 0.5, 0.25], ["Tc", "2d", 0, 0.5, 0.75], ["O", "8i", 0.2886, 0, 0.131]], "relaxed_in": "r²SCAN+rVV10", "starting_structure": "a calculated one from the Alexandria database"}, "values": {"mean_charges_e": {"Na": 0.9, "Hg": 0.04, "Tc": 2.62, "O": -0.9}, "mean_basin_volumes_Å3": {"Na": 8.9, "Hg": 42.7, "Tc": 10.7, "O": 18.9}}, "ground_state": {"method": "r²SCAN+rVV10", "program": "our DFT code", "energy_above_hull_meV_per_atom": 122, "magnetic_order": "none"}, "run_times": {"this_property": ["Our DFT code, r²SCAN+rVV10 single point with Bader charges (8 atoms, 192 k-points): 24 s on 4 vCPUs (Intel Xeon)."]}}